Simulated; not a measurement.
{"formula": "KNiAsF6", "space_group": "P3", "property": "effective masses", "method": {"name": "r²SCAN+U without spin–orbit coupling or phonons, as the bare bands' conductivity masses, averaged over each edge's carriers at 300 K", "program": "The DFT code and BoltzTraP2 26.3.1"}, "notes": ["A carrier's mass is the harmonic mean over directions.", "The distance to the next band is the least at one k-point, among the states within 0.1 eV of the edge.", "A density-of-states mass is that of one band with both spins which would hold as many carriers.", "The moments are held in their order, which a real crystal may have lost at 300 K. Another order, even of nearly the same energy, can halve or double a heavy mass.", "Values are capped at 50 mₑ. A heavier mass is only rough, and the interpolation's noise can make it far too light.", "These masses can depend strongly on the U, and with the same U two codes differed by a quarter in one of our tests. Real carriers in such a crystal may hop as small polarons, which are left out.", "Coordinates of k are in the reciprocal axes of the conventional cell.", "The remaining notes are on the crystal's structure and ground state.", "In our tests on five chlorides and bromides, the gap in r²SCAN with a U was up to 1.5 eV too narrow. We have tested no fluoride, whose gap may be several eV too narrow.", "r²SCAN+U can choose the wrong magnetic order, or give one to a crystal that really has none."], "caution": "Some of these results are doubtful; see the notes after them.", "structure": {"cell": {"a": 5.524, "c": 5.307}, "sites": [["K", "1a", 0, 0, 0], ["Ni", "1b", "1/3", "2/3", 0.4709], ["As", "1c", "2/3", "1/3", 0.4919], ["F", "3d", 0.0481, 0.3434, 0.6494], ["F", "3d", 0.4337, 0.3963, 0.2695]], "relaxed_in": "r²SCAN+U (U = 2.4 eV on Ni)", "starting_structure": "a calculated one from the Alexandria database"}, "values": {"electron_mass_mₑ": 14, "electron_masses_by_direction_mₑ": {"in the ab plane": 13, "along c": 16}, "electron_density_of_states_mass_mₑ": 11, "effective_density_of_conduction_states_at_300_K_per_cm3": 9.3e+20, "conduction_bottom_at": "L", "distance_to_the_next_conduction_band_of_its_spin_eV": 0.08, "distance_to_the_conduction_bottom_of_the_other_spin_eV": 0.93, "hole_mass_mₑ": 12, "hole_masses_by_direction_mₑ": {"in the ab plane": 8.2, "along c": "over 50"}, "hole_density_of_states_mass_mₑ": 13, "effective_density_of_valence_states_at_300_K_per_cm3": 1.2e+21, "valence_top_at": "near k = (0.31, 0.35, 0.15)", "distance_to_the_next_valence_band_of_its_spin_eV": 0.78, "distance_to_the_valence_top_of_the_other_spin_eV": 0.11}, "ground_state": {"method": "r²SCAN+U", "program": "dft", "energy_above_hull_meV_per_atom": 139, "magnetic_order": "ferromagnetic", "kind_of_order_is_decided_in_this_method": false}, "notes_on_the_results": {"notes": ["Holes, whose edge lies at a point near k = (0.31, 0.35, 0.15): 8.18 mₑ in the ab plane and 240 along c, with a harmonic mean of 12.1. Their density-of-states mass, that of one band with both spins which would hold as many carriers as all their valleys do, is 12.8 mₑ. At the edge's own wavevector, the next band of its spin lies 0.87 eV lower. Among the states within 0.1 eV of the edge, that vertical distance falls to about 0.78 eV. The other spin's edge lies about 0.11 eV lower.", "The remaining notes are on the crystal's structure and ground state.", "The magnetic order is undecided, since the lowest states are too close to rank with confidence.", "The gap depends on the order: in r²SCAN+U and on the same k-points, another state, with opposed spins and no net moment, has a gap that is 0.09 eV wider."], "on_the_method": {"known_error": "We have no test on magnets or on bands as narrow as its electrons' and holes', whose masses depend strongly on the functional and the U, and whose real carriers often hop as small polarons."}}, "run_times": {"this_property": ["r²SCAN+U single point with band energies, 4 runs (9 atoms, 324 k-points, spin-polarised): from 17 s (bands at 90 k-points) to 36 s (bands at 320 k-points) on 16 vCPUs (Intel Xeon), summing to 1.8 min.", "r²SCAN+U single point with band energies (9 atoms, 324 k-points, bands at 1 k-point, spin-polarised): 27 s on 4 vCPUs (Intel Xeon).", "BoltzTraP2, band interpolation and Boltzmann transport (9 atoms, 4 bands, 352 irreducible k-points): 4 s on 4 vCPUs (Intel Xeon).", "Together these used 31 vCPU-minutes."]}}